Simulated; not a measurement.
{"material": "rutile TiO₂ with 1 Ta for Ti and 1 N for O in 16 formula units, in the lowest arrangement found, stress-free", "wanted": "its energy against competing phases", "series": ["rutile TiO₂ with 1 M for Ti and 1 N for O in 16 formula units, in the lowest arrangement found, stress-free: M changes", "rutile TiO₂ with n times 1 Ta for Ti and 1 N for O, in the lowest arrangement found, stress-free: the share changes"], "method": "Plane-wave PAW DFT in VASP 6.6.1 (a patched build, r10), at 0 K and without spin, in a neutral periodic cell, Ti₁₅TaO₃₁N. It has a cutoff of 600 eV, mostly the GW potentials, a correction for Pulay stress, and 8 k-points, moved a quarter of a step off Γ. The learned potential PET-MAD relaxed all 8 distinct arrangements of the added and missing atoms. It then searched for distortions from 178 shaken starts, and PBEsol relaxed its lowest 7 minima and went on from the lowest. The arrangements had two searches, of which the second and longer favoured symmetric ones, and replaced the first only if PBEsol put it 3 meV per formula unit lower. Each functional relaxed the atoms and the lattice itself, and went on downhill wherever a vibration at Γ was unstable, alone or with a strain, whose stiffness was taken from the learned potential. So only distortions with this cell's period were tried. Each other phase has its own search and relaxations, in a cell and on a k-mesh of its own. The α-PbO₂-type cell had no test of its vibrations in DFT. HSE06's energies are for the r²SCAN+rVV10 structures, as PBEsol's on a fine k-mesh plus the hybrid's change from it on a coarse one.", "definitions": "A formula unit is that of the undoped host, TiO₂, with its share of any added or missing atoms. Energies have no zero-point or thermal part, and no surfaces. A cell's framework is the bonds of the cations on Ti's sites, up to 1.3 times each one's mean length. The cell counts as its phase while it keeps most of the ideal framework's bonds, gains few others, and keeps roughly its shape, so it may be tilted, distorted, or rebuilt around a dopant. Coordinations are Hoppe's effective ones.", "known_errors": ["Against measurements, where the first method is judged by marks that were set beforehand.", "The enthalpy from undoped rutile to anatase, brookite and α-PbO₂-type TiO₂, in r²SCAN+rVV10, PBEsol, the LDA and HSE06: 3 changes are off by 169%, 287%, 240% and 305% of their mean size (mark 50%); the sign is right in 0, 0, 0 and 0 of 3 (mark 100%). That misses.", "Every method here puts undoped anatase, brookite and α-PbO₂-type TiO₂ below rutile, though all three are measured to lie above it.", "In four cases, finer k-meshes moved these energies by up to 1.5 meV per formula unit (6% of that difference), and HSE06's by up to 4 meV (1% of that one).", "A doped cell is one arrangement, and not an average over them. So the arrangement, and the cell's shape, can decide the sign of a change, and of a trend with the share.", "The learned potential slightly favours polar forms. Of the first 135 cells that were searched again from another seed, two ended lower, by 1 and 4 meV per formula unit. "], "the anatase phase's energy over the rutile one's, in meV per formula unit": {"r²SCAN+rVV10": -7.2, "PBEsol": -65.1, "LDA": -37.8, "HSE06": -98.5, "methods_agree_on_the_sign": "yes"}, "the α-PbO₂-type phase's energy over the rutile one's, in meV per formula unit": {"r²SCAN+rVV10": -26.1, "PBEsol": -22.0, "LDA": -29.1, "HSE06": -8.3, "methods_agree_on_the_sign": "yes"}, "changes": {"from": "rutile TiO₂, stress-free", "the anatase phase's energy over the rutile one's, in meV per formula unit": {"r²SCAN+rVV10": -2.9, "PBEsol": -2.3, "LDA": -3.2, "HSE06": -7.2, "methods_agree_on_the_sign": "yes"}, "the α-PbO₂-type phase's energy over the rutile one's, in meV per formula unit": {"r²SCAN+rVV10": 0.5, "PBEsol": 0.4, "LDA": -0.6, "HSE06": -2.1, "methods_agree_on_the_sign": "too close to tell"}}, "each_phase_in_r²SCAN+rVV10": {"rutile": {"space_group": "Cm", "a_b_c_A": [4.599, 4.599, 2.964], "volume_per_formula_unit_A3": 31.34, "mean_bond_A_and_coordination": {"Ti": [1.958, 5.9], "Ta": [1.975, 6.0]}, "framework's_bonds": {"ideal": 96, "lost": 0, "new": 0}, "largest_shift_from_an_ideal_site_A": 0.09, "HSE06_gap_eV": 3.13}, "anatase": {"space_group": "Pm", "a_b_c_A": [3.776, 3.797, 9.568], "volume_per_formula_unit_A3": 34.29, "mean_bond_A_and_coordination": {"Ti": [1.948, 5.9], "Ta": [1.981, 5.9]}, "framework's_bonds": {"ideal": 96, "lost": 0, "new": 0}, "largest_shift_from_an_ideal_site_A": 0.08, "HSE06_gap_eV": 3.1}, "α-PbO₂-type": {"space_group": "P1", "a_b_c_A": [4.55, 5.515, 4.901], "volume_per_formula_unit_A3": 30.74, "mean_bond_A_and_coordination": {"Ti": [1.944, 5.6], "Ta": [1.983, 5.7]}, "framework's_bonds": {"ideal": 96, "lost": 0, "new": 0}, "largest_shift_from_an_ideal_site_A": 0.08, "HSE06_gap_eV": 3.63}}, "run_times": ["a search with the learned potential PET-MAD, 3 runs (48 atoms): 158 to 257 s each on 16 vCPUs (AMD EPYC, Intel Xeon).", "a search with the learned potential PET-MAD, 3 runs (48 atoms): 199 to 301 s each on 32 vCPUs (AMD EPYC, Intel Xeon).", "PBEsol relaxation in VASP, 23 runs (48 atoms): 175 to 1,355 s each on 32 vCPUs (AMD EPYC, Intel Xeon).", "PBEsol forces on displaced atoms in VASP, 21 runs (48 atoms): 893 to 3,187 s each on 32 vCPUs (AMD EPYC, Intel Xeon).", "r²SCAN+rVV10 relaxation in VASP, 5 runs (48 atoms): 609 to 1,958 s each on 32 vCPUs (AMD EPYC, Intel Xeon).", "PBEsol permittivity and Born charges by perturbation theory in VASP, 3 runs (48 atoms): 2,140 to 3,931 s each on 32 vCPUs (AMD EPYC).", "r²SCAN+rVV10 forces on displaced atoms in VASP, 12 runs (48 atoms): 1,140 to 1,715 s each on 32 vCPUs (AMD EPYC, Intel Xeon).", "r²SCAN+rVV10 relaxation under constant forces in VASP, 6 runs (48 atoms): 1,620 to 2,702 s each on 32 vCPUs (AMD EPYC, Intel Xeon).", "r²SCAN+rVV10 levels on a fine mesh in VASP (48 atoms): 1,768 s on 32 vCPUs (AMD EPYC).", "PBEsol relaxation under constant forces in VASP, 4 runs (48 atoms): 691 to 1,233 s each on 32 vCPUs (AMD EPYC, Intel Xeon).", "PBEsol levels on a fine mesh in VASP, 4 runs (48 atoms): 651 to 1,192 s each on 32 vCPUs (AMD EPYC, Intel Xeon).", "LDA relaxation in VASP, 3 runs (48 atoms): 170 to 1,109 s each on 32 vCPUs (AMD EPYC, Intel Xeon).", "LDA forces on displaced atoms in VASP, 6 runs (48 atoms): 353 to 6,226 s each on 32 vCPUs (AMD EPYC, Intel Xeon).", "LDA permittivity and Born charges by perturbation theory in VASP (48 atoms): 3,661 s on 32 vCPUs (Intel Xeon).", "LDA relaxation under constant forces in VASP, 2 runs (48 atoms): 962 to 1,237 s each on 32 vCPUs (AMD EPYC).", "LDA levels on a fine mesh in VASP (48 atoms): 1,153 s on 32 vCPUs (AMD EPYC).", "HSE06 single point in VASP, 3 runs (48 atoms): 3,160 to 5,455 s each on 32 vCPUs (AMD EPYC, Intel Xeon).", "dielectric-dependent hybrid single point in VASP (48 atoms): 2,911 s on 32 vCPUs (AMD EPYC)."]}